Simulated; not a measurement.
{"formula": "Ag2CuAsO4", "space_group": "P1", "property": "point defect", "of": {"defect": "Ag vacancy", "site": ["Ag", "1a", 0.1661, 0.7502, 0.5344]}, "method": {"name": "HSE06 supercell at one k-point, with the atoms held where r²SCAN left them after a search in PBEsol, and corrected for its size", "program": "VASP 6.6.1, with our DFT code for the band gap and the permittivities, and pydefect 0.10.1 for the correction", "known_error": "This sort of defect wasn't checked systematically, but donors' levels deeper than 0.1 eV were 0.3 eV from measured ones on average, and anion vacancies' 0.5 eV; it binds localised holes less deeply than our study in r²SCAN, by up to 2 eV in the widest gaps."}, "notes": ["The remaining notes are on the crystal's structure and ground state.", "r²SCAN binds monovalent Cu in oxides too weakly against divalent Cu and the metal, by about 0.1 eV for each Cu atom in our test against measurement. So it makes Cu₂O unstable against CuO and Cu, though the real one is stable.", "r²SCAN puts Cu's and Ag's filled d levels too high, so such a compound's gap is typically 0.8 to 1.5 eV too narrow, and can close."], "structure": {"cell": {"a": 4.998, "b": 5.058, "c": 5.294, "alpha": 63.7, "beta": 64.95, "gamma": 85.22}, "sites": [["Ag", "1a", 0, 0, 0], ["Ag", "1a", 0.1661, 0.7502, 0.5344], ["Cu", "1a", 0.3814, 0.6061, 0.9755], ["As", "1a", 0.7407, 0.3126, 0.4837], ["O", "1a", 0.0924, 0.2628, 0.2618], ["O", "1a", 0.5272, 0.9908, 0.6308], ["O", "1a", 0.6147, 0.5976, 0.2576], ["O", "1a", 0.753, 0.3794, 0.7667]], "relaxed_in": "r²SCAN", "starting_structure": "a calculated one from the Alexandria database"}, "values": {"host_band_gap_eV": 1.1, "stable_charges": [0, -1], "further_charges_may_be_stable": true, "transition_levels": [{"charges": "0/-1", "above_valence_band_eV": 0.73, "below_conduction_band_eV": 0.36}]}, "ground_state": {"method": "r²SCAN", "program": "our DFT code", "energy_above_hull_meV_per_atom": 71, "magnetic_order": "none"}, "notes_on_the_results": {"notes": ["Charges from +1 to −1 were calculated, in a supercell of 64 atoms whose images lie 10.1 Å apart. There, at one mean-value k-point, away from Γ, VASP relaxed ten defect structures with PBEsol, and then, with r²SCAN, the best at each charge that the defect held. A relaxation stops, often at its first step in the second functional, once it is predicted to gain under 4 meV more in the first or 8 meV in the second, and that gain is counted. One that runs out of steps may have up to 50 meV left. The size correction (after Kumagai and Oba) uses a static permittivity of 10.7 to 12.7 by axis. Of two sites it is on the one that is lowest at a charge of −1, by 0.00 eV in PBEsol. Its other charges were started only there, and on another site its levels may differ.", "VASP then ran HSE06 on three of the defect's structures and on the perfect cell, with the atoms held. Those are the states that were stable in r²SCAN or might become so, and the hybrid hasn't tested any other charge. The valence-band top is the perfect cell's highest level, moved by r²SCAN's step from its k-point to the true top, and the gap of 1.1 eV is HSE06's by our DFT code.", "As the Fermi level rises through the gap, the defect's charge goes from 0 to −1. (0/−1) lies 0.73 eV above the valence-band top and 0.36 eV below the conduction-band bottom. No positive state was found to be stable in the gap (but no starting structure put a second hole into the first one's distortion).", "Counting from the valence-band top, the study from r²SCAN's energies, in the same gap, has (0/−1) at 0.68 eV. That study's energy at a charge of 0 isn't plain r²SCAN's, whose self-interaction tends to spread a carrier. The trapped hole's energy is taken from its orbital, as calculated in the same structure without that carrier. Not all of that study's levels are settled.", "At a charge of −1, its 4 nearest O (at first 2.39 to 2.59 Å away) move about 0.05 Å outwards, and its nearest Cu (at first 2.76 Å away) moves about 0.05 Å outwards. At a charge of 0, with one unpaired electron and 70% of the atoms' spin on two Cu, its 4 nearest O (at first 2.39 to 2.59 Å away) move about 0.05 Å outwards, and its nearest Cu (at first 2.76 Å away) moves about 0.1 Å outwards.", "With self-interaction taken out, the study in r²SCAN traps a hole 0.68 eV from the valence-band top, at a charge of 0. Methods can differ by half an eV or more on such a carrier, even on one structure."]}, "run_times": {"this_property": ["Our DFT code, r²SCAN single point (8 atoms, 100 k-points): 7 s on 4 vCPUs (Intel Xeon 6975P-C).", "Our DFT code, HSE06 single point with band energies (8 atoms, 150 k-points, bands at 2 k-points): 2.1 min on 16 vCPUs (AMD EPYC).", "Our DFT code, r²SCAN single point with band energies (8 atoms, 180 k-points, bands at 4 k-points): 24 s on 4 vCPUs (Intel Xeon 6975P-C).", "Our DFT code, r²SCAN DFPT Γ-point phonons, permittivity and Born charges with their ground state (8 atoms, 216 k-points, further k-points of its own for the field's response): 1.9 min on 16 vCPUs (AMD EPYC).", "pydefect, finite-size charge corrections, 16 runs: 2 s each on 4 vCPUs, summing to 32 s.", "Its runs, timed or not, include those on the perfect crystal, and the semilocal search for the defect's structures."]}}